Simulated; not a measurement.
{"formula": "YHf2Sn", "space_group": "Cmcm", "property": "surface energy and work function", "of": {"face": "(0 1 0)", "termination": "Y, with Sn at 0.65 Å beneath it as cut"}, "method": {"name": "r²SCAN on a slab", "program": "dft", "known_error": "In our r²SCAN tests, work functions were 0.2 eV too low on average and up to 0.7 (37 faces of 16 crystals), and five elements' mean surface energies within 21% of measurement; compounds' are untested."}, "notes": ["The surface stress is rough: in our test on one face of a metal, it went from 0.8 to 1.9 N/m with the mesh and the thickness.", "The cut breaks 10.4 Y–Sn (3.20 Å) bonds per nm², for the two new faces together.", "The slab is bare and stoichiometric. A learned potential (PET-OMat) chose its cut and starting positions, from which r²SCAN relaxed it. A reconstruction may have been missed, and no other thickness was tried.", "The values leave out spin–orbit coupling."], "caution": "Some of these results are doubtful; see the notes after them.", "structure": {"cell": {"a": 4.369, "b": 21.06, "c": 4.383}, "sites": [["Y", "4c", 0, 0.1894, 0.25], ["Hf", "4c", 0, 0.5501, 0.25], ["Hf", "4c", 0, 0.9484, 0.25], ["Sn", "4c", 0, 0.3414, 0.25]], "relaxed_in": "r²SCAN", "starting_structure": "a guess, made by putting other elements into another crystal's structure, and relaxing or resizing it with learned potentials", "slab": {"atoms": 8, "thickness_A": 10.5, "surface_cell": {"a": 4.37, "b": 4.38, "gamma": 90.0}}}, "values": {"surface_energy_J_per_m2": 0.8, "work_function_eV": 2.75, "tensile_surface_stress_averaged_over_directions_N_per_m": 0.9, "outer_atoms_move_out_from_slab_middle_A": {"Y": -0.12}}, "ground_state": {"method": "r²SCAN", "program": "dft", "energy_above_hull_meV_per_atom": 0, "magnetic_order": "ferromagnetic", "kind_of_order_is_decided_in_this_method": false}, "notes_on_the_results": {"notes": ["The slab loses the crystal's weak moments, of up to 0.06 μB, so its energy is counted from the crystal without them. A run can lose moments even where they would lower its energy, so a slab with moments may be lower.", "The remaining notes are on the crystal's structure and ground state.", "The magnetic order is undecided, since the lowest states are too close to rank with confidence. DFT often gives a metal weak moments that the real one lacks, so this one's may not be real."]}, "run_times": {"this_property": ["The learned potential PET-OMat, first guess at the structure, which DFT may not use (8 atoms): 11 s on 4 vCPUs (AMD EPYC).", "The learned potential PET-OMat, screening and relaxations of candidate slabs, 3 runs (at most 96 atoms): from 18 s (1 face) to 84 s (14 faces) on 16 vCPUs, summing to 2.4 min.", "r²SCAN relaxation in a fixed cell, 5 runs (spin-polarised, cell with vacuum): from 20 s (8 atoms, 81 k-points, 4 steps) to 4.4 min (24 atoms, 36 k-points, 6 steps) on 16 vCPUs, summing to 10 min.", "r²SCAN single point (8 atoms, 169 k-points, cell with vacuum): 20 s on 4 vCPUs (AMD EPYC).", "r²SCAN single point, 7 runs: from 17 s (8 atoms, 1,183 k-points) to 8.4 min (24 atoms, 78 k-points, spin-polarised, cell with vacuum) on 16 vCPUs, summing to 25 min.", "Together these used 9.9 vCPU-hours.", "These runs were for 4 cuts of its faces together."]}}